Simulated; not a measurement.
{"material": "P6₂22 NbSi₂(0001) on Pm-3m LaPd₃(110)", "family": "joints between two conductors", "design": {"substrate": "LaPd3", "film": "NbSi2", "fit": 1}, "method": "One abrupt interface between two stoichiometric slabs in vacuum, at 0 K, with the film strained to the substrate. Indices are on the axes of each space group's standard setting. Each crystal was relaxed beforehand in r²SCAN+rVV10 in VASP. The learned potential PET-MAD ranked its faces and endings, and with D3 chose the arrangement, and but for magnetic metals and some other magnets set the film's thinning and inner displacements and each slab's far face, which DFT holds as they are. r²SCAN+rVV10 in our DFT code (PAW, 480 eV, dipole correction) relaxed up to 6 Å on each side of the interface, and the same atoms of each slab alone, for up to three pairs of endings. The values are those of the pair with the highest work of separation less the cost of its two cuts, which is the potential's less what the bare slabs gain in DFT.", "check_against_measurements": {"summary": "The works were compared with published values for 30 pairs. The 6 pairs of solid elements, whose values rest on estimated surface energies, were 0.27 J/m² off (root mean square), but the 24 of a metal on a carbide, nitride or boride, mostly measured as liquid drops and then raised by 28% (the median by which the solid metals' calculated surface energies exceed their liquids' measured surface tensions), were 1.3 J/m² too high on average, and their differences hardly beat predicting none (1.15 against 1.26 J/m²). The work functions of 41 faces, nearly all of elements, were 0.31 eV off, and 0.11 eV too low on average. Works between other compounds, and the distance, are unchecked. About a fifth of the library was added after this comparison: most of its magnets, ordered alloys and semimetals, every crystal of over 24 atoms, and those with Pr, Nd or a noble gas.", "properties": {"work of separation": {"bar": "missed, with an error in a change of 1.18 J/m², against a bar of 0.45 and 1.44 for predicting no change", "least_change_taken_as_resolved": "1.45 J/m²"}, "contact potential": {"bar": "missed, with an error in a change of 0.41 eV, against a bar of 0.30 and 0.82 for predicting no change", "least_change_taken_as_resolved": "0.45 eV"}}}, "warnings": ["Nothing tests how far the two crystals would react in time, or whether this interface could be grown. Other faces, endings or oxygen contents can give very different values."], "substrate": {"formula": "LaPd3", "space_group": "Pm-3m", "lattice_lengths_A": [4.184, 4.184, 4.184], "face": "(110)", "cells_in_the_ending": 1, "outer_planes_before_relaxing": "Pd₂, LaPd at 1.5 Å, Pd₂ at 3.0 Å", "on_the_relaxed_bare_face": "each element's outermost atom lies at a depth of 0.0 Å for Pd and 1.1 Å for La", "bare_work_function_eV": 4.24}, "film": {"formula": "NbSi2", "space_group": "P6_222", "lattice_lengths_A": [4.785, 4.785, 6.576], "face": "(0001)", "cells_in_the_ending": 1, "outer_planes_before_relaxing": "NbSi₂, NbSi₂ at 2.2 Å", "on_the_relaxed_bare_face": "each element's outermost atom lies at a depth of 0.0 Å for Si and 0.1 Å for Nb", "note": "The lattice lengths are the unstrained crystal's, and the bare levels the strained film's.", "bare_work_function_eV": 4.15}, "fit": "5 cells of NbSi₂(0001) on 4 of LaPd₃(110), with [1-100] along [001], in 99.0 Å² and 154 atoms; the film is strained by +1.0% and −1.1% in the plane and +0.2% along its normal", "values": {"work_of_separation_J_per_m2": 3.59, "shortest_distance_across_A": 2.29, "contact_potential_eV": -0.09}, "standard_errors": {}, "definitions": {"work_of_separation_J_per_m2": "The energy to part the interface into two relaxed slabs, with the film still strained.", "shortest_distance_across_A": "The shortest distance between an atom of the substrate and one of the film.", "contact_potential_eV": "The film's work function less the substrate's, on the bare faces that join."}, "search": ["the learned potential PET-MAD, with D3's dispersion, relaxed 30 placings of 3 pairs of endings, and has a work of separation of 3.81 J/m² for this one", "LaPd₃ ends, before relaxing and in one cell of its face, in Pd₂, LaPd at 1.5 Å, Pd₂ at 3.0 Å", "NbSi₂ ends, before relaxing and in one cell of its face, in NbSi₂, NbSi₂ at 2.2 Å", "NbSi₂ is chiral, and the search may have laid it in either hand"], "other_endings": ["in the same DFT with LaPd₃ ending in Pd, LaPd at 1.5 Å, Pd₂ at 3.0 Å (the cut goes through a plane of Pd₂, and leaves it partly filled, with Pd), which ranks 0.58 J/m² behind: contact potential +0.63 eV and work of separation 3.01 J/m², with a bare work function of 3.52 eV for LaPd₃ and Si–Pd nearest across (its joined cell's furthest atom, of Pd, moved 2.35 Å; less sure, for a rearranged joined cell)", "in the same DFT with LaPd₃ ending in LaPd, Pd₂ at 1.5 Å, LaPd at 3.0 Å, which ranks 1.20 J/m² behind: contact potential +1.43 eV and work of separation 2.40 J/m², with a bare work function of 2.72 eV for LaPd₃ and Si–Pd nearest across (its joined cell's furthest atom, of Pd, moved 0.50 Å)"], "bonding": "shortest distance across 2.29 Å (Si–Pd, the film's atom first); contacts within 1.17 times their covalent radii and 0.7 Å of both atoms' shortest: Si–Pd 16.2 per nm² at 2.29–2.53 Å, Nb–Pd 6.1 per nm² at 2.91–3.17 Å, Nb–La 3.0 per nm² at 3.46–3.52 Å", "structure": {"cell_A": [[-8.368, 0.0, 0.0], [-4.184, -11.833, 0.0], [0.0, 0.0, 38.4]], "symbols": "La Pd Pd Pd La Pd Pd Pd La Pd Pd Pd La Pd Pd Pd La Pd Pd Pd La Pd Pd Pd La Pd Pd Pd La Pd Pd Pd La Pd Pd Pd La Pd Pd Pd La Pd Pd Pd La Pd Pd Pd La Pd Pd Pd La Pd Pd Pd La Pd Pd Pd La Pd Pd Pd Nb Si Si Nb Si Si Nb Si Si Nb Si Si Nb Si Si Nb Si Si Nb Si Si Nb Si Si Nb Si Si Nb Si Si Nb Si Si Nb Si Si Nb Si Si Nb Si Si Nb Si Si Nb Si Si Nb Si Si Nb Si Si Nb Si Si Nb Si Si Nb Si Si Nb Si Si Nb Si Si Nb Si Si Nb Si Si Nb Si Si Nb Si Si Nb Si Si Nb Si Si Nb Si Si", "substrate_atoms": 64, "positions_from_the_learned_potential_A": [[-8.36, -5.9, 7.67], [-8.37, -2.95, 7.89], [-6.27, -4.48, 9.1], [-6.27, -1.42, 9.1], [-8.37, -2.96, 10.69], [-8.36, -5.91, 10.58], [-6.28, -1.47, 12.12], [-6.28, -4.44, 12.13], [-8.37, -5.95, 13.61], [-8.37, -2.96, 13.58], [-6.3, -4.46, 15.0], [-6.3, -1.47, 15.01], [-8.37, -2.96, 16.51], [-8.37, -5.82, 16.64], [-6.2, -1.59, 17.89], [-6.2, -4.34, 17.88], [-4.18, -5.9, 7.67], [-4.18, -2.95, 7.89], [-2.09, -4.48, 9.1], [-2.09, -1.42, 9.1], [-4.19, -2.96, 10.69], [-4.18, -5.91, 10.58], [-2.09, -1.47, 12.12], [-2.09, -4.44, 12.13], [-4.18, -5.97, 13.6], [-4.18, -2.96, 13.51], [-2.07, -4.46, 15.01], [-2.07, -1.47, 15.01], [-4.19, -2.97, 16.29], [-4.19, -5.87, 16.48], [-2.17, -1.59, 17.88], [-2.16, -4.34, 17.89], [-8.36, -11.82, 7.67], [-8.37, -8.87, 7.89], [-6.27, -10.4, 9.1], [-6.27, -7.34, 9.1], [-8.37, -8.87, 10.69], [-8.36, -11.83, 10.58], [-6.28, -7.39, 12.12], [-6.28, -10.36, 12.13], [-8.37, -11.79, 13.6], [-8.36, -8.86, 13.68], [-6.28, -10.32, 15.14], [-6.27, -7.43, 15.14], [-8.37, -8.77, 16.78], [-4.18, -0.05, 16.48], [-6.19, -6.95, 17.93], [-6.37, -10.81, 17.93], [-4.18, -11.82, 7.67], [-4.18, -8.87, 7.89], [-10.46, -10.4, 9.1], [-10.46, -7.34, 9.1], [-4.19, -8.87, 10.69], [-12.55, -11.83, 10.58], [-10.46, -7.39, 12.12], [-10.46, -10.36, 12.13], [-4.19, -11.8, 13.61], [-4.19, -8.89, 13.68], [-10.46, -10.32, 15.13], [-10.47, -7.44, 15.13], [-4.18, -8.99, 16.77], [-8.37, -0.1, 16.65], [-10.55, -6.95, 17.92], [-10.37, -10.81, 17.92], [-10.46, -11.25, 30.68], [-4.87, -1.84, 30.73], [-7.68, -11.21, 30.73], [-4.19, -0.6, 28.52], [-9.81, -10.02, 28.55], [-2.75, -3.02, 28.55], [-4.19, -2.97, 26.37], [-5.62, -0.65, 26.36], [-2.75, -0.56, 26.36], [-10.47, -11.27, 24.17], [-4.96, -1.8, 24.17], [-7.62, -11.26, 24.2], [-4.19, -0.61, 22.01], [-9.79, -10.02, 22.03], [-2.77, -3.01, 21.92], [-4.19, -2.96, 19.79], [-5.64, -0.49, 19.89], [-2.73, -0.52, 19.89], [-2.09, -1.79, 30.68], [-9.06, -4.2, 30.73], [-7.68, -1.74, 30.73], [-8.37, -2.97, 28.52], [-1.44, -0.55, 28.55], [-6.94, -5.39, 28.55], [-8.37, -5.34, 26.37], [-1.44, -3.02, 26.36], [-6.93, -2.93, 26.36], [-2.09, -1.79, 24.15], [-9.13, -4.14, 24.16], [-7.61, -1.8, 24.17], [-8.37, -2.97, 21.94], [-1.38, -0.55, 21.96], [-7.0, -5.38, 21.95], [-8.37, -5.43, 19.74], [-1.41, -2.95, 19.74], [-6.96, -2.98, 19.74], [-10.46, -6.52, 30.68], [-9.06, -8.94, 30.73], [-7.68, -6.48, 30.73], [-8.37, -7.7, 28.52], [-9.81, -5.29, 28.55], [-6.94, -10.12, 28.55], [-8.37, -10.07, 26.37], [-9.81, -7.75, 26.36], [-6.93, -7.66, 26.36], [-10.46, -6.51, 24.17], [-9.14, -8.9, 24.21], [-7.59, -6.5, 24.21], [-8.37, -7.7, 22.07], [-9.75, -5.29, 21.95], [-6.95, -10.13, 22.03], [-8.37, -10.07, 19.94], [-9.79, -7.85, 19.91], [-6.96, -7.86, 19.91], [-6.27, -4.15, 30.68], [-4.87, -6.57, 30.73], [-3.49, -4.11, 30.73], [-4.19, -5.34, 28.52], [-5.62, -2.92, 28.55], [-2.75, -7.75, 28.55], [-4.19, -7.7, 26.37], [-5.62, -5.38, 26.36], [-2.75, -5.29, 26.36], [-6.28, -4.15, 24.15], [-4.94, -6.51, 24.19], [-3.41, -4.14, 24.18], [-4.18, -5.33, 22.01], [-5.61, -2.92, 21.92], [-2.77, -7.75, 22.03], [-4.19, -7.69, 19.94], [-5.64, -5.4, 19.89], [-2.73, -5.44, 19.88], [-6.27, -8.89, 30.68], [-4.87, -11.3, 30.73], [-3.49, -8.84, 30.73], [-4.19, -10.07, 28.52], [-5.62, -7.65, 28.55], [-6.94, -0.65, 28.55], [-8.37, -0.6, 26.37], [-5.62, -10.12, 26.36], [-11.12, -10.03, 26.36], [-6.28, -8.89, 24.19], [-4.96, -11.27, 24.2], [-3.42, -8.88, 24.21], [-4.19, -10.07, 22.07], [-5.61, -7.64, 22.03], [-6.99, -0.65, 21.96], [-8.37, -0.5, 19.74], [-5.59, -9.9, 19.91], [-11.14, -9.91, 19.91]], "relaxed_positions_A": [[-8.36, -5.9, 7.67], [-8.37, -2.95, 7.89], [-6.27, -4.48, 9.1], [-6.27, -1.42, 9.1], [-8.37, -2.96, 10.69], [-8.36, -5.91, 10.58], [-6.28, -1.47, 12.12], [-6.28, -4.44, 12.13], [-8.37, -5.96, 13.59], [-8.37, -2.96, 13.56], [-6.29, -4.46, 15.01], [-6.3, -1.45, 15.03], [-8.37, -2.96, 16.44], [-8.36, -5.84, 16.62], [-6.21, -1.6, 17.92], [-6.22, -4.34, 17.87], [-4.18, -5.9, 7.67], [-4.18, -2.95, 7.89], [-2.09, -4.48, 9.1], [-2.09, -1.42, 9.1], [-4.19, -2.96, 10.69], [-4.18, -5.91, 10.58], [-2.09, -1.47, 12.12], [-2.09, -4.44, 12.13], [-4.18, -5.97, 13.59], [-4.18, -2.96, 13.52], [-2.07, -4.46, 15.03], [-2.08, -1.46, 15.01], [-4.19, -2.96, 16.28], [-4.19, -5.87, 16.51], [-2.16, -1.58, 17.87], [-2.16, -4.32, 17.92], [-8.36, -11.82, 7.67], [-8.37, -8.87, 7.89], [-6.27, -10.4, 9.1], [-6.27, -7.34, 9.1], [-8.37, -8.87, 10.69], [-8.36, -11.83, 10.58], [-6.28, -7.39, 12.12], [-6.28, -10.36, 12.13], [-8.37, -11.78, 13.59], [-8.37, -8.87, 13.69], [-6.28, -10.32, 15.18], [-6.28, -7.43, 15.18], [-8.37, -8.78, 16.74], [-4.18, -0.06, 16.5], [-6.18, -6.93, 17.98], [-6.37, -10.83, 17.97], [-4.18, -11.82, 7.67], [-4.18, -8.87, 7.89], [-10.46, -10.4, 9.1], [-10.46, -7.34, 9.1], [-4.19, -8.87, 10.69], [-12.55, -11.83, 10.58], [-10.46, -7.39, 12.12], [-10.46, -10.36, 12.13], [-4.18, -11.79, 13.59], [-4.19, -8.88, 13.69], [-10.46, -10.32, 15.17], [-10.46, -7.44, 15.17], [-4.19, -8.98, 16.74], [-8.38, -0.09, 16.62], [-10.55, -6.92, 17.94], [-10.38, -10.84, 17.94], [-10.46, -11.25, 30.72], [-4.87, -1.83, 30.77], [-7.68, -11.2, 30.78], [-4.19, -0.6, 28.56], [-9.8, -10.01, 28.6], [-2.75, -3.02, 28.6], [-4.19, -2.97, 26.42], [-5.62, -0.65, 26.4], [-2.75, -0.55, 26.41], [-10.47, -11.26, 24.21], [-4.96, -1.79, 24.21], [-7.61, -11.25, 24.23], [-4.19, -0.6, 22.02], [-9.81, -9.99, 22.05], [-2.75, -3.04, 21.96], [-4.19, -2.96, 19.8], [-5.63, -0.49, 19.89], [-2.77, -0.56, 19.88], [-2.09, -1.78, 30.72], [-9.06, -4.2, 30.77], [-7.68, -1.74, 30.78], [-8.37, -2.97, 28.56], [-1.44, -0.55, 28.6], [-6.93, -5.38, 28.6], [-8.37, -5.33, 26.42], [-1.44, -3.01, 26.4], [-6.93, -2.92, 26.41], [-2.1, -1.78, 24.18], [-9.12, -4.14, 24.2], [-7.62, -1.79, 24.2], [-8.37, -2.96, 21.93], [-1.4, -0.54, 21.97], [-6.97, -5.39, 21.97], [-8.36, -5.43, 19.76], [-1.45, -2.93, 19.75], [-6.92, -3.0, 19.75], [-10.46, -6.52, 30.72], [-9.06, -8.93, 30.77], [-7.68, -6.47, 30.78], [-8.37, -7.7, 28.56], [-9.8, -5.28, 28.6], [-6.93, -10.12, 28.6], [-8.37, -10.07, 26.42], [-9.81, -7.75, 26.4], [-6.93, -7.65, 26.41], [-10.45, -6.5, 24.21], [-9.13, -8.89, 24.24], [-7.59, -6.5, 24.23], [-8.37, -7.68, 22.07], [-9.77, -5.28, 21.97], [-6.93, -10.14, 22.05], [-8.37, -10.07, 19.95], [-9.74, -7.88, 19.87], [-7.0, -7.89, 19.89], [-6.27, -4.15, 30.72], [-4.87, -6.56, 30.77], [-3.49, -4.1, 30.78], [-4.19, -5.33, 28.56], [-5.62, -2.91, 28.6], [-2.75, -7.75, 28.6], [-4.19, -7.7, 26.42], [-5.62, -5.38, 26.4], [-2.75, -5.29, 26.41], [-6.27, -4.15, 24.18], [-4.94, -6.51, 24.23], [-3.42, -4.14, 24.21], [-4.18, -5.33, 22.02], [-5.63, -2.89, 21.96], [-2.75, -7.77, 22.05], [-4.19, -7.7, 19.95], [-5.6, -5.37, 19.87], [-2.74, -5.43, 19.89], [-6.27, -8.88, 30.72], [-4.87, -11.3, 30.77], [-3.49, -8.84, 30.78], [-4.19, -10.07, 28.56], [-5.62, -7.65, 28.6], [-6.93, -0.65, 28.6], [-8.37, -0.6, 26.42], [-5.62, -10.11, 26.4], [-11.12, -10.02, 26.41], [-6.28, -8.88, 24.22], [-4.96, -11.26, 24.23], [-3.42, -8.87, 24.24], [-4.18, -10.08, 22.07], [-5.63, -7.63, 22.05], [-6.97, -0.66, 21.97], [-8.38, -0.5, 19.76], [-5.56, -9.87, 19.89], [-11.18, -9.89, 19.88]], "largest_force_eV_per_A": 0.019}, "run_times": ["structure search with the learned potential PET-MAD and D3 (154 atoms): 202 s on 16 vCPUs (Intel Xeon).", "r²SCAN+rVV10 relaxation of a slab in our DFT code, 7 runs (64 to 154 atoms): 45 to 400 s each on 16 vCPUs (AMD EPYC, Intel Xeon).", "r²SCAN+rVV10 single point of a slab in our DFT code, 7 runs (64 to 154 atoms): 49 to 480 s each on 16 vCPUs (AMD EPYC)."]}